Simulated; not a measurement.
{"title": "First ligand exchange, on hydroxylated α-Al₂O₃(0001), with 15.3 bridging OH per nm²: V(NMe₂)₄ binds at O–H and loses NMe₂ as HNMe₂", "sort": "first ligand exchange", "process": "Steps of this sort occur in a precursor's half-cycle of atomic layer deposition. These molecules and this surface are one of many combinations that were calculated for comparison, and need not be a working process.", "equation": "O–H* + V(NMe₂)₄ → O–V(NMe₂)₃* + HNMe₂", "notation": "A star marks what is bound to the surface. NMe₂ is dimethylamido.", "surface": "hydroxylated α-Al₂O₃(0001), with 15.3 bridging OH per nm²", "molecules": ["V(NMe₂)₄, tetrakis(dimethylamido)vanadium", "HNMe₂, dimethylamine"], "series": [{"series": "on several surfaces: V(NMe₂)₄ binds at X–H and loses NMe₂ as HNMe₂", "what_changes": "the surface", "here": "hydroxylated α-Al₂O₃(0001), with 15.3 bridging OH per nm²"}, {"series": "on hydroxylated α-Al₂O₃(0001), with 15.3 bridging OH per nm²: M(NMe₂)₄ binds at O–H and loses NMe₂ as HNMe₂", "what_changes": "the central atom M", "here": "V"}, {"series": "on hydroxylated α-Al₂O₃(0001), with 15.3 bridging OH per nm²: VL₄ binds at O–H and loses L as HL", "what_changes": "the ligand L", "here": "NMe₂"}], "method": {"slab": "The slab was cut from the bulk crystal, with 4 Al–O₃–Al layers, of which the lowest is held. Each outer Al was replaced by three H. Its back is bare and relaxed. The cell has r²SCAN+rVV10's own lattice constants. For this record DFT relaxed all but the 35 held atoms of the slab's 154 (Al₄₉H₂₁O₈₄), in a periodic cell of 12.58 by 12.58 Å at 120° (1.37 nm²) that is 27.5 Å high.", "dft": "Plane-wave PAW DFT in our DFT code, with a cutoff of 540 eV (around which the plane waves fade out), the Γ point alone, Gaussian smearing of 0.01 eV and a dipole correction. Each gas is one molecule in a box, at the same cutoff. Structures were converged on r²SCAN+rVV10's own forces, to 0.03 eV/Å unless a doubt says otherwise, by our optimiser, in which a learned potential only chooses the next point. Each energy is then a single point with a search for lower electronic states, magnetic ones included. The values in HSE06-D3(BJ), rev-vdW-DF2, RPBE and ωB97M-V are such single points on r²SCAN+rVV10's structures, and not those methods' own minima or saddles. RPBE has no dispersion term, so can put a state that dispersion binds, as it does a large adsorbed molecule, far too high.", "search": "Paths were searched with the potential PET-MAD (PET-MAD-S 1.6, learned from r²SCAN without spin), with D3(BJ) added. From 28 choices of reacting atoms it relaxed 224 poses with the bonds half made, tried to climb from 34 of them to saddles, and drove the bonds from 20 other starts, and found 27 paths, repeats included. The choices were of these sorts: at an OH bonded to two Al, with that group's own hydrogen; at an OH bonded to two Al, with the proton of a neighbour, an OH bonded to two Al; at an OH bonded to two Al, with that group's own hydrogen, from a start that also touches an OH bonded to two Al. A second learned potential made 192 further searches for saddles and relaxed 200 poses of the adsorbed gas. The path that is given began as the second potential's proposal. 8 of the lowest paths were then tried in DFT. The record gives one that runs downhill from the gas if there is one, and otherwise the lowest, preferring those without side reactions. Each saddle has a negative curvature in DFT, and was followed down on both sides. A lower path, or another reaction altogether, may exist. Any barrier between the gas and the path's start wasn't searched for in DFT.", "zero_point_terms": "They are harmonic, from the vibrations of 20 atoms at and around the reacting bonds, with all the others held. Each is for r²SCAN+rVV10's own states, and needn't suit a method whose value is between others. None is given for a value whose free molecule isn't wholly among those atoms.", "warnings": "The optimiser's points go through the program's interface for dynamics, which can warn of a trajectory's energy whenever the search jumps to an unrelated structure. A real change of electronic state at a given structure shows against its single point, and is then listed as a doubt."}, "known_errors": ["This sort of step missed our check against measurements. Against 4 measured apparent activation energies, of silanes with silica's OH and of water with Al–CH₃, with zero-point terms added, r²SCAN+rVV10 was off by 0.27 eV on average (31% of their mean size), and too low in 2. On the same structures the error was 0.26 eV (30%) in HSE06-D3(BJ), 0.28 eV (33%) in rev-vdW-DF2, 0.48 eV (56%) in RPBE. Of 5 differences over 0.3 eV between those cases, r²SCAN+rVV10 had the right sign in 3, and was off by 0.45 eV (55%) on average. One reference was measured in supercritical CO₂, and one is our slope through two measured rates. No barrier of a metal precursor, or on a nitride, was checked. As a rough test of energies, one molecule's ligand exchanges in r²SCAN+rVV10 released this share of a whole cycle's measured heat, which includes the film's condensation: 72% for Al₂O₃.", "In 97 random steps of this kind, searched with one potential, a second search with twice the tries found a path more than 0.1 eV lower, or one with no barrier, in 16, where barriers averaged 0.9 eV. Three slower ones hadn't ended, and neither search can find a mechanism that wasn't among its routes.", "On our structures, mostly of non-metals, VASP's single points repeated 133 of r²SCAN+rVV10's barriers to 0.008 eV on average (1% of their mean size), and 159 reaction energies to 0.012 eV (1%). A finer k-mesh moved such values by under 0.01 eV on average (under 1%), and by 0.17 eV at most.", "Energies are electronic ones, extrapolated to no smearing, with no zero-point, thermal or entropy terms and no spin–orbit coupling. They hold for this slab and coverage, and the slab's size wasn't varied for this case."], "reacting_bonds": {"site_and_mechanism": "at an OH bonded to two Al, with that group's own hydrogen, from a start that also touches an OH bonded to two Al (as the search began, since a pair that it drew together doesn't meet on the path)", "bonds_to_form": ["H151–N157", "V155–O128"], "bonds_to_break": ["O128–H151"], "pairs_that_the_search_drew_together": ["V155–O114"], "bonds_free_to_break_or_stay": ["V155–N157"]}, "outcome": "One saddle was found on the path.", "values": [{"quantity": "barrier", "definition": "The energy of the saddle less that of the adsorbed complex. The path itself starts 0.13 eV above the latter, and no barrier between those two was calculated.", "eV": {"r²SCAN+rVV10": 1.18, "HSE06-D3(BJ)": 1.27, "rev-vdW-DF2": 1.15, "RPBE": 2.27, "ωB97M-V": 1.21}, "agreement": "The slab's 4 methods with dispersion span 0.12 eV, or 10% of r²SCAN+rVV10's value.", "zero_point_term_to_add_eV": {"r²SCAN+rVV10": 0.03}}, {"quantity": "saddle's energy from the gas", "definition": "The energy of the saddle less that of the reactants apart. It's negative where the saddle lies below the gas's level.", "eV": {"r²SCAN+rVV10": 0.37, "HSE06-D3(BJ)": 0.38, "rev-vdW-DF2": 0.49, "RPBE": 2.77, "ωB97M-V": 0.35}, "agreement": "The slab's 4 methods with dispersion agree on the sign, and span 0.14 eV, or 38% of r²SCAN+rVV10's value. RPBE, without dispersion, has the same sign as r²SCAN+rVV10."}, {"quantity": "reverse barrier", "definition": "The energy of the saddle less that of the path's end.", "eV": {"r²SCAN+rVV10": 1.7, "HSE06-D3(BJ)": 1.92, "rev-vdW-DF2": 1.67, "RPBE": 1.8, "ωB97M-V": 1.72}, "agreement": "The slab's 4 methods with dispersion span 0.25 eV, or 15% of r²SCAN+rVV10's value.", "zero_point_term_to_add_eV": {"r²SCAN+rVV10": 0.03}}, {"quantity": "largest rise", "definition": "Each method's own largest rise from one state to a later one, between the reactants and the products, among the states that it calculated. In r²SCAN+rVV10 it's from the adsorbed complex to the saddle.", "eV": {"r²SCAN+rVV10": 1.18, "HSE06-D3(BJ)": 1.27, "rev-vdW-DF2": 1.15, "RPBE": 2.77, "ωB97M-V": 1.21}, "agreement": "The slab's 4 methods with dispersion span 0.12 eV, or 10% of r²SCAN+rVV10's value.", "zero_point_term_to_add_eV": {"r²SCAN+rVV10": 0.03}}, {"quantity": "adsorption energy", "definition": "The energy of the adsorbed complex less that of the reactants apart. It's negative where the gas binds, before it reacts. Only places near the reacting sites were searched.", "eV": {"r²SCAN+rVV10": -0.81, "HSE06-D3(BJ)": -0.89, "rev-vdW-DF2": -0.66, "RPBE": 0.5, "ωB97M-V": -0.86}, "agreement": "The slab's 4 methods with dispersion agree on the sign, and span 0.23 eV, or 28% of r²SCAN+rVV10's value. RPBE, without dispersion, has the opposite sign to r²SCAN+rVV10."}, {"quantity": "reaction energy", "definition": "The energy of the products apart less that of the reactants apart. It's negative where the step releases energy. The surface after was relaxed from this path's end, and may not be in its lowest form.", "eV": {"r²SCAN+rVV10": -0.78, "HSE06-D3(BJ)": -0.97, "rev-vdW-DF2": -0.67, "RPBE": 0.79, "ωB97M-V": -0.8}, "agreement": "The slab's 4 methods with dispersion agree on the sign, and span 0.30 eV, or 38% of r²SCAN+rVV10's value. RPBE, without dispersion, has the opposite sign to r²SCAN+rVV10."}, {"quantity": "reaction energy to the lowest product found", "definition": "The same equation's energy, to the lowest product of a separate search over sites and conformers, which a learned potential proposed and DFT relaxed. No path to that product was calculated. This case's series take this value. Its route or site, before it relaxed: at an OH bonded to two Al, with the proton of a neighbour, an OH bonded to two Al. In it O114 is bonded to V155, Al110 and Al100; O124 is bonded to H135, Al110 and Al103; H135 is bonded to O124; V155 is bonded to O114, N175, N157 and N184.", "eV": {"r²SCAN+rVV10": -0.9, "HSE06-D3(BJ)": -1.07, "rev-vdW-DF2": -0.76, "RPBE": 0.68, "ωB97M-V": -0.96}, "agreement": "The slab's 4 methods with dispersion agree on the sign, and span 0.31 eV, or 34% of r²SCAN+rVV10's value. RPBE, without dispersion, has the opposite sign to r²SCAN+rVV10."}, {"quantity": "reaction energy before anything leaves", "definition": "The energy of the path's end less that of the reactants apart.", "eV": {"r²SCAN+rVV10": -1.34, "HSE06-D3(BJ)": -1.54, "rev-vdW-DF2": -1.18, "RPBE": 0.97, "ωB97M-V": -1.37}, "agreement": "The slab's 4 methods with dispersion agree on the sign, and span 0.36 eV, or 27% of r²SCAN+rVV10's value. RPBE, without dispersion, has the opposite sign to r²SCAN+rVV10."}, {"quantity": "desorption energy of what leaves", "definition": "The energy of the products apart less that of the path's end. It includes the surface's relaxation afterwards, and no barrier to it was searched for.", "eV": {"r²SCAN+rVV10": 0.55, "HSE06-D3(BJ)": 0.58, "rev-vdW-DF2": 0.51, "RPBE": -0.18, "ωB97M-V": 0.57}, "agreement": "The slab's 4 methods with dispersion agree on the sign, and span 0.07 eV, or 13% of r²SCAN+rVV10's value. RPBE, without dispersion, has the opposite sign to r²SCAN+rVV10.", "zero_point_term_to_add_eV": {"r²SCAN+rVV10": -0.04}}], "notes": ["No rate is given, since the barrier or the vibrations that were calculated don't support one."], "states": {"about": "All of these are r²SCAN+rVV10's, unless a key names another method. An atom's number is its place in the cell, and a bonded neighbour is any atom within about 1.3 times the sum of the covalent radii, which at a saddle can be a mere contact. Energies count from the surface before the step, with any arriving gas far away. An imaginary wavenumber is from DFT's curvature along a direction that the optimiser's model gave, so its size is a lower limit. Stiff vibrations are the harmonic ones above 1300 cm⁻¹, of the atoms around the reacting bonds alone. Atoms' moments are Hirshfeld's. A slab's gap and edges are those of the whole thin slab at its k-points, surface states and underside included, so they aren't the material's own. Where a molecule has no bound empty level, its LUMO is a state of its box. The dipole is the whole cell's, and is positive where its positive end is on top.", "in_order": [{"state": "the surface before the step", "is": "a minimum", "lengths_Å": {"O128–H151": 0.97}, "stiff_vibrations_per_cm": [3614, 3837], "bonded_neighbours_Å": {"O114": "H135 0.96, Al110 1.83, Al100 1.94", "O128": "H151 0.97, Al109 1.82, Al100 1.93", "H151": "O128 0.97"}, "bader_charges_e": {"O114": -1.43, "O128": -1.5, "H151": 0.62}, "gap_eV": {"r²SCAN+rVV10": 5.0, "HSE06-D3(BJ)": 5.69}, "band_edges_from_the_vacuum_eV": {"r²SCAN+rVV10": {"highest_filled": -5.57, "lowest_empty": -0.57}, "HSE06-D3(BJ)": {"highest_filled": -6.32, "lowest_empty": -0.63}}, "dipole_e_Å": 0.84}, {"state": "the arriving gas", "is": "a molecule of VC₈H₂₄N₄", "lengths_Å": {"V155–N157": 1.87}, "bonded_neighbours_Å": {"V155": "N166 1.87, N184 1.87, N157 1.87, N175 1.87", "N157": "C156 1.45, C158 1.45, V155 1.87"}, "bader_charges_e": {"V155": 1.9, "N157": -1.17}, "moments_muB": {"molecule": 1.0, "V155": 1.04}, "homo_lumo_gap_eV": {"r²SCAN+rVV10": 2.49, "HSE06-D3(BJ)": 4.2}}, {"state": "the adsorbed complex", "is": "a minimum off the path, the lowest that was found with the gas whole, which may lie at another site", "energy_eV": -0.81, "lengths_Å": {"V155–N157": 1.86, "N175–H135": 2.29, "H180–O129": 2.38}, "bonded_neighbours_Å": {"O129": "H152 0.97, Al110 1.82, Al101 1.92", "H135": "O114 0.97", "V155": "N157 1.86, N184 1.86, N166 1.87, N175 1.89", "N157": "C158 1.45, C156 1.45, V155 1.86", "N175": "C174 1.46, C176 1.46, V155 1.89", "H180": "C176 1.10"}, "bader_charges_e": {"O129": -1.5, "H135": 0.58, "V155": 1.9, "N157": -1.17, "N175": -1.17, "H180": 0.04, "sum over the atoms from the gas": 0.01}, "moments_muB": {"cell": 1.0, "V155": 1.04}, "gap_eV": {"r²SCAN+rVV10": 2.42, "HSE06-D3(BJ)": 4.1}, "dipole_e_Å": 0.9}, {"state": "the path's start", "is": "a minimum", "energy_eV": -0.68, "lengths_Å": {"H151–N157": 2.33, "V155–O128": 4.13, "O128–H151": 0.96, "V155–O114": 4.12, "V155–N157": 1.87}}, {"state": "the saddle", "is": "a saddle", "energy_eV": 0.37, "lengths_Å": {"H151–N157": 1.04, "V155–O128": 2.85, "O128–H151": 1.95, "V155–O114": 3.79, "V155–N157": 2.12}, "angles_deg": {"O128–H151–N157": 134, "V155–N157–H151": 100, "H151–O128–V155": 60, "N157–V155–O128": 66}, "imaginary_wavenumber_per_cm": 33, "bonded_neighbours_Å": {"O114": "H135 0.96, Al110 1.86, Al100 1.99", "O128": "Al109 1.80, Al100 1.88", "H151": "N157 1.04", "V155": "N175 1.83, N184 1.88, N166 1.89, N157 2.12", "N157": "H151 1.04, C158 1.47, C156 1.47, V155 2.12"}, "bader_charges_e": {"O114": -1.44, "O128": -1.61, "H151": 0.5, "V155": 1.89, "N157": -1.16}, "moments_muB": {"cell": 1.0, "V155": 1.07}, "gap_eV": {"r²SCAN+rVV10": 1.47, "HSE06-D3(BJ)": 2.79}, "dipole_e_Å": 1.44}, {"state": "the path's end", "is": "a minimum", "energy_eV": -1.34, "lengths_Å": {"H151–N157": 1.02, "V155–O128": 1.84, "O128–H151": 5.35, "V155–O114": 3.42, "V155–N157": 5.49}, "bonded_neighbours_Å": {"O114": "H135 0.98, Al110 1.83, Al100 1.94", "O128": "V155 1.84, Al109 1.84, Al100 2.01", "H151": "N157 1.02", "V155": "O128 1.84, N184 1.87, N175 1.87, N166 1.92", "N157": "H151 1.02, C158 1.45, C156 1.45"}, "bader_charges_e": {"O114": -1.48, "O128": -1.44, "H151": 0.4, "V155": 1.96, "N157": -1.06}, "moments_muB": {"cell": 1.0, "V155": 1.03}, "gap_eV": {"r²SCAN+rVV10": 1.85, "HSE06-D3(BJ)": 3.44}, "dipole_e_Å": 0.65}, {"state": "the surface after the step", "is": "a minimum", "lengths_Å": {"V155–O128": 1.83, "V155–O114": 3.44}, "stiff_vibrations_per_cm": [3361], "bonded_neighbours_Å": {"O114": "H135 0.98, Al110 1.83, Al100 1.94", "O128": "V155 1.83, Al109 1.84, Al100 2.01", "V155": "O128 1.83, N175 1.87, N184 1.87, N166 1.92"}, "bader_charges_e": {"O114": -1.48, "O128": -1.43, "V155": 1.96}, "moments_muB": {"cell": 1.0, "V155": 1.02}, "gap_eV": {"r²SCAN+rVV10": 1.86, "HSE06-D3(BJ)": 3.44}, "band_edges_from_the_vacuum_eV": {"r²SCAN+rVV10": {"highest_filled": -4.08, "lowest_empty": -2.22}, "HSE06-D3(BJ)": {"highest_filled": -5.22, "lowest_empty": -1.78}}, "dipole_e_Å": 0.73}, {"state": "the leaving gas", "is": "a molecule of C₂H₇N", "lengths_Å": {"H151–N157": 1.01}, "bonded_neighbours_Å": {"H151": "N157 1.01", "N157": "H151 1.01, C156 1.45, C158 1.45"}, "bader_charges_e": {"H151": 0.34, "N157": -1.03}, "homo_lumo_gap_eV": {"r²SCAN+rVV10": 5.15, "HSE06-D3(BJ)": 5.61}}]}, "structures": {"about": "Positions in Å of the reacting groups and the atoms that hold them, with the vacuum along +z. The slab is periodic in its plane, so two bonded atoms may be printed a cell apart. The minima and saddles are r²SCAN+rVV10's.", "the path's start": "Al100 1.78 5.17 11.39; Al109 3.60 3.12 11.73; Al110 2.70 7.81 11.72; O114 1.48 6.73 12.61; O128 3.19 4.69 12.57; H135 1.75 6.49 13.50; H151 3.11 4.74 13.53; V155 2.16 5.52 16.48; C156 4.88 6.32 15.69; N157 3.83 5.31 15.67; C158 4.39 3.97 15.69; H159 4.46 7.31 15.82; H160 5.45 6.33 14.76; H161 5.58 6.13 16.52; H162 3.60 3.22 15.86; H163 5.12 3.85 16.50; H164 4.87 3.70 14.74; C165 0.66 3.22 15.58; N166 0.70 4.67 15.50; C167 -0.63 5.21 15.72; H168 1.65 2.78 15.43; H169 0.02 2.79 14.79; H170 0.27 2.86 16.55; H171 -1.01 4.99 16.74; H172 -0.63 6.29 15.58; H173 -1.35 4.79 15.00; C174 1.98 8.26 15.49; N175 1.68 7.30 16.53; C176 0.77 7.84 17.52; H177 2.43 9.17 15.92; H178 2.70 7.87 14.77; H179 1.08 8.57 14.94; H180 -0.16 8.19 17.05; H181 1.22 8.70 18.03; H182 0.52 7.08 18.26; C183 2.33 3.68 18.72; N184 2.34 5.06 18.29; C185 2.87 5.93 19.32; H186 2.00 3.02 17.91; H187 1.64 3.53 19.56; H188 3.32 3.34 19.04; H189 2.23 5.90 20.22; H190 2.92 6.96 18.97; H191 3.88 5.62 19.62", "the saddle": "Al100 1.81 5.17 11.46; Al109 3.56 3.23 11.82; Al110 2.68 7.82 11.71; O114 1.44 6.76 12.60; O128 3.10 4.70 12.75; H135 1.74 6.42 13.45; H151 4.63 4.70 13.96; V155 2.69 4.77 15.57; C156 5.51 5.95 15.35; N157 4.73 4.75 14.99; C158 5.39 3.54 15.48; H159 5.25 6.77 14.68; H160 6.58 5.75 15.24; H161 5.32 6.22 16.39; H162 4.76 2.66 15.29; H163 5.57 3.63 16.55; H164 6.33 3.37 14.96; C165 1.43 2.26 15.50; N166 1.16 3.67 15.31; C167 -0.24 3.96 15.48; H168 2.50 2.04 15.40; H169 0.91 1.66 14.75; H170 1.12 1.91 16.50; H171 -0.54 3.96 16.54; H172 -0.52 4.91 15.03; H173 -0.84 3.16 15.01; C174 2.55 7.70 15.28; N175 1.98 6.45 15.76; C176 0.90 6.70 16.69; H177 3.00 8.25 16.12; H178 3.30 7.54 14.51; H179 1.77 8.34 14.84; H180 0.02 7.09 16.16; H181 1.20 7.46 17.43; H182 0.61 5.79 17.22; C183 3.25 3.29 18.06; N184 3.13 4.56 17.38; C185 3.44 5.63 18.30; H186 3.15 2.45 17.37; H187 2.49 3.18 18.84; H188 4.23 3.20 18.55; H189 2.76 5.63 19.16; H190 3.38 6.61 17.82; H191 4.46 5.52 18.71", "the path's end": "Al100 1.79 5.22 11.41; Al109 3.59 3.14 11.72; Al110 2.70 7.82 11.73; O114 1.49 6.73 12.57; O128 3.17 4.61 12.73; H135 1.79 6.43 13.46; H151 7.43 7.28 14.57; V155 3.18 4.53 14.57; C156 7.91 8.86 15.73; N157 7.75 7.43 15.53; C158 8.97 6.71 15.82; H159 6.99 9.38 15.44; H160 8.75 9.29 15.16; H161 8.09 9.07 16.79; H162 8.84 5.64 15.60; H163 9.21 6.79 16.88; H164 9.86 7.07 15.26; C165 3.38 1.88 15.77; N166 2.47 2.85 15.18; C167 1.11 2.63 15.63; H168 4.37 1.95 15.33; H169 3.02 0.85 15.59; H170 3.46 2.01 16.86; H171 0.99 2.83 16.70; H172 0.42 3.26 15.07; H173 0.81 1.59 15.45; C174 2.85 7.27 15.50; N175 2.20 6.00 15.17; C176 0.79 6.04 15.54; H177 2.70 7.51 16.56; H178 3.92 7.22 15.29; H179 2.43 8.09 14.90; H180 0.34 7.00 15.23; H181 0.66 5.95 16.62; H182 0.23 5.25 15.04; C183 5.98 4.12 15.48; N184 4.65 4.66 15.71; C185 4.52 5.11 17.09; H186 6.03 3.56 14.55; H187 6.25 3.42 16.29; H188 6.73 4.92 15.49; H189 4.77 4.29 17.78; H190 3.51 5.44 17.30; H191 5.22 5.94 17.29"}, "run_times": ["search for the step's paths with the learned potential PET-MAD and D3(BJ) (191 atoms): 10,622 s on 16 vCPUs (AMD EPYC).", "first guesses at the step's saddles with the learned potential PET-MAD and D3(BJ) (191 atoms): 781 s on 16 vCPUs (Intel Xeon).", "searches for saddles and their ends with a learned potential, and not DFT, 3 runs (191 atoms): 47 to 380 s each on one shared H100.", "turning groups about their bonds, with no energies: 7 s on 4 vCPUs (AMD EPYC).", "relaxations with a learned potential, and not DFT, 2 runs (181 to 191 atoms): 38 to 55 s each on one shared H100.", "checks of the proposed structures with the learned potential PET-MAD and D3(BJ), 2 runs (191 atoms): 114 to 451 s each on 8 vCPUs (AMD EPYC, Intel Xeon).", "r²SCAN+rVV10 relaxation in our DFT code, with the learned potential PET-MAD choosing the steps, 11 runs (154 to 191 atoms): 34 to 808 s each on 16 vCPUs (AMD EPYC, Intel Xeon).", "r²SCAN+rVV10 single point in our DFT code, with a search for lower electronic states, 14 runs (154 to 191 atoms): 51 to 1,241 s each on 16 vCPUs (AMD EPYC, Intel Xeon).", "r²SCAN+rVV10 relaxation of a molecule in our DFT code, with the learned potential PET-MAD choosing the steps (37 atoms): 138 s on 16 vCPUs (AMD EPYC).", "r²SCAN+rVV10 single point of a molecule in our DFT code, with a search for lower electronic states (37 atoms): 164 s on 16 vCPUs (Intel Xeon).", "r²SCAN+rVV10 search for saddles and their ends in our DFT code, with the learned potential PET-MAD choosing the steps (191 atoms): 15,664 s on 16 vCPUs (AMD EPYC).", "search for the lowest product with the learned potential PET-MAD and D3(BJ) (191 atoms): 991 s on 16 vCPUs (Intel Xeon).", "r²SCAN+rVV10 relaxation of a molecule in our DFT code, with the learned potential PET-MAD choosing the steps, 2 runs (10 atoms): 21 to 25 s each on 8 vCPUs (AMD EPYC).", "r²SCAN+rVV10 single point of a molecule in our DFT code, with a search for lower electronic states, 2 runs (10 atoms): 23 to 27 s each on 8 vCPUs (AMD EPYC).", "rev-vdW-DF2 single point in our DFT code, with a search for lower electronic states, 2 runs (154 to 181 atoms): 34 to 85 s each on 16 vCPUs (AMD EPYC).", "RPBE single point in our DFT code, with a search for lower electronic states, 2 runs (154 to 181 atoms): 23 to 170 s each on 16 vCPUs (AMD EPYC, Intel Xeon).", "HSE06-D3(BJ) single point in our DFT code, with a search for lower electronic states (181 atoms): 20 s on one H100.", "ωB97M-V single point in our DFT code, with a search for lower electronic states (181 atoms): 38 s on one H100.", "rev-vdW-DF2 single point of a molecule in our DFT code, with a search for lower electronic states (37 atoms): 41 s on 16 vCPUs (AMD EPYC).", "RPBE single point of a molecule in our DFT code, with a search for lower electronic states (37 atoms): 303 s on 16 vCPUs (Intel Xeon).", "HSE06-D3(BJ) single point of a molecule in our DFT code, with a search for lower electronic states (37 atoms): 13 s on one H100.", "ωB97M-V single point of a molecule in our DFT code, with a search for lower electronic states (37 atoms): 25 s on one H100.", "rev-vdW-DF2 single point of a molecule in our DFT code, with a search for lower electronic states (10 atoms): 13 s on 8 vCPUs (AMD EPYC).", "RPBE single point of a molecule in our DFT code, with a search for lower electronic states (10 atoms): 8 s on 8 vCPUs (AMD EPYC).", "HSE06-D3(BJ) single point of a molecule in our DFT code, with a search for lower electronic states (10 atoms): 15 s on 8 vCPUs (AMD EPYC).", "ωB97M-V single point of a molecule in our DFT code, with a search for lower electronic states (10 atoms): 56 s on 8 vCPUs (AMD EPYC).", "HSE06-D3(BJ) single point in our DFT code, with a search for lower electronic states (154 atoms): 17 s on one H200.", "ωB97M-V single point in our DFT code, with a search for lower electronic states (154 atoms): 31 s on one H200.", "rev-vdW-DF2 single points on 4 structures in our DFT code, with a search for lower electronic states (191 atoms): 407 s on 16 vCPUs (AMD EPYC).", "RPBE single points on 4 structures in our DFT code, with a search for lower electronic states (191 atoms): 668 s on 16 vCPUs (Intel Xeon).", "HSE06-D3(BJ) single points on 4 structures in our DFT code, with a search for lower electronic states (191 atoms): 85 s on one H100.", "ωB97M-V single points on 4 structures in our DFT code, with a search for lower electronic states (191 atoms): 180 s on one H100.", "r²SCAN+rVV10 force constants by finite differences in our DFT code, 6 runs (37 to 191 atoms): 368 to 3,338 s each on 16 vCPUs (AMD EPYC, Intel Xeon).", "r²SCAN+rVV10 force constants by finite differences in our DFT code (10 atoms): 192 s on 8 vCPUs (AMD EPYC)."]}